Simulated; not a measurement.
{"kind": "a ferroelectric domain wall in a random alloy", "material": "Zn₀.₇₅₀Mg₀.₂₅₀O", "phase": "wurtzite (P6₃mc), whose non-polar parent has flat hexagonal layers. That phase is assumed, and needn't be the stable one, nor switch in practice", "condition": "on its own relaxed lattice", "wall": "180° wall on (21-30), an IDB* with a kink every 2½ cells, whose step moves those kinks", "method": "Plane-wave PAW DFT at 0 K, with no applied field and no zero-point energy, in the DFT code, whose builds are named with the runs below. The main method is r²SCAN+rVV10, on whose forces the structures were relaxed. The periodic cell has 216 sites and two walls, and is 29 Å long. It holds one random arrangement (number 2), with the guests spread evenly over the planes, and its lattice is the single domain's, relaxed in the host's shape. The wall's energy is the mean of four walls, from two cells in which the domains have changed places, so that the alloy's local preference for either domain cancels. One wall was then put at four places, 1.1 Å apart, which climbing elastic bands join. The learned potential PET-MAD proposed starts and steps. It relaxed 6 shaken copies of each single domain, 11 of each place of the wall and several starting paths for each band, and DFT tried the lowest. A copy of a single domain in which a row had reversed wasn't counted, though in a rich alloy one can be lower. The values in r²SCAN, PBEsol, LDA and HSE06 are single points on the main method's structures, stretched as each one's lattice of the pure host is, which tend to agree better than separate relaxations would. In a rich alloy the pure host's stretch leaves the other methods under stress. The DFT code's energies are on a shifted 2×2×1 k-mesh, at a cutoff of 540 eV (510 in HSE06). Its search for lower electronic states was on for each of those points, which were closed shells, without spin. Each step reverses only two columns, so its barrier goes by the few cations in those, and no mean is given.", "numerical_checks": "One arrangement in a small cell is only a sample. Along one series of AlScN the wall's energy strayed from a smooth trend by up to about 20%. Barriers hold only for the cell that is named, since in AlN eight lone defects' effects on one changed by 100% of their mean size, on average, in a cell of twice the area.", "series": ["The 180° wall on (21-30), an IDB* with a kink every 2½ cells, whose step moves those kinks, in ZnO alloyed with Mg, in arrangement 2, changing the share of its Zn that is replaced", "The 180° wall on (21-30), an IDB* with a kink every 2½ cells, whose step moves those kinks, in ZnO with about 25% of its Zn replaced, in arrangement 2, changing the guests"], "lab_check": "No measured barrier or binding energy was found, nor any directly measured wall energy, so those are unchecked. The main method met five of six marks on walls' structure and gap, which were set beforehand. At GaN's (10-10) wall one domain's Ga layers lie 7.5 pm along c from the other's N layers, against a measured 8 ± 1 (7% less), and the wall expands by 4.7 pm, against 0 ± 4, which is the miss (1.7% of the planes' spacing; Labat et al., doi:10.1021/acsnano.5b03857). That plane is lower than (11-20), as is seen. The gap there is unchanged within 0.4%, where luminescence suggests a fall of 0.55% (arXiv:1607.04036). That met its mark only barely, so small changes of a gap shouldn't be trusted. In GaN with 31% Sc, the steps between facing columns are 2% larger for the metals, and 15% smaller for N, than those imaged in a film that its authors modelled at that share (arXiv:2312.08645).", "wall_energy_mJ_per_m2": {"r²SCAN+rVV10": 197, "r²SCAN": 180, "PBEsol": 175, "LDA": 200, "HSE06": 158}, "agreement": "The methods agree on the sign of the wall's energy, and span 21% of the largest value.", "frame": "The wall lies in the xy plane, with the domain A above it and B below, and a step moves it upwards, so that B grows. From the non-polar parent, A's cations are shifted against its anions towards +x, and B's towards −x, and at a 90° wall both towards +z as well. A row is a line of atoms along x.", "steps": [{"band": 1, "cations_in_the_rows_that_reverse": {"Zn": 3, "Mg": 1}, "barrier_upwards_and_downwards_eV": {"r²SCAN+rVV10": [0.432, 0.451], "r²SCAN": [0.428, 0.447], "PBEsol": [0.419, 0.44], "LDA": [0.456, 0.478], "HSE06": [0.422, 0.445]}}, {"band": 2, "cations_in_the_rows_that_reverse": {"Mg": 1, "Zn": 3}, "barrier_upwards_and_downwards_eV": {"r²SCAN+rVV10": [0.466, 0.45], "r²SCAN": [0.464, 0.447], "PBEsol": [0.454, 0.442], "LDA": [0.489, 0.482], "HSE06": [0.462, 0.448]}}, {"band": 3, "cations_in_the_rows_that_reverse": {"Zn": 3, "Mg": 1}, "barrier_upwards_and_downwards_eV": {"r²SCAN+rVV10": [0.445, 0.477], "r²SCAN": [0.442, 0.474], "PBEsol": [0.439, 0.463], "LDA": [0.483, 0.496], "HSE06": [0.444, 0.467]}}], "in_r²SCAN+rVV10": {"lattice_Å": {"a": 3.235, "c": 5.168}, "shift_between_the_domains_as_a_share_of_the_pure_host's": 0.974, "wall's_area_in_the_cell_Å2": 88.5, "pure_host's_wall_energy_mJ_per_m2": 209, "bonds_and_charges": {"about": "An ion's neighbours are the counter-ions within 1.27 times the mean of its three shortest bonds.", "in_a_single_domain": {"Mg": {"ions_by_number_of_neighbours": {"4": 27}, "shortest_mean_longest_bond_Å": [1.948, 1.959, 1.972], "least_and_most_Bader_charge": [1.73, 1.74]}, "O": {"least_and_most_Bader_charge": [-1.6, -1.29]}, "Zn": {"ions_by_number_of_neighbours": {"4": 81}, "shortest_mean_longest_bond_Å": [1.957, 1.97, 1.986], "least_and_most_Bader_charge": [1.27, 1.29]}}, "within_2.9_Å_of_the_walls": {"Mg": {"ions_by_number_of_neighbours": {"4": 12}, "shortest_mean_longest_bond_Å": [1.931, 1.957, 2.002], "least_and_most_Bader_charge": [1.73, 1.74]}, "O": {"least_and_most_Bader_charge": [-1.6, -1.29]}, "Zn": {"ions_by_number_of_neighbours": {"4": 36}, "shortest_mean_longest_bond_Å": [1.927, 1.969, 2.048], "least_and_most_Bader_charge": [1.27, 1.29]}}}}, "gap_on_the_k-mesh,_which_misses_Γ,_in_a_single_domain_and_with_the_walls_eV": {"r²SCAN+rVV10": [2.55, 2.56], "HSE06": [3.78, 3.8]}, "structure_in_r²SCAN+rVV10": {"about": "The atoms within 2.9 Å of the plane where the domains were joined, in Å.", "cell": [[10.336, 0.0, 0.0], [0.0, 8.56, 0.0], [0.022, 3.054, 28.737]], "atoms": ["Mg -0.328 2.458 -2.858", "O 2.841 2.448 -2.863", "Zn 4.825 2.448 -2.847", "O 8.045 2.454 -2.873", "Zn 2.241 4.290 -2.504", "O 0.264 4.283 -2.498", "Zn 7.405 4.271 -2.497", "O 5.433 4.287 -2.526", "Zn -0.346 7.952 -1.775", "O 2.877 7.948 -1.798", "Mg 4.840 7.974 -1.807", "O 8.007 7.941 -1.794", "Zn 2.252 1.201 -1.484", "O 0.222 1.228 -1.461", "Zn 7.458 1.232 -1.482", "O 5.435 1.227 -1.461", "Zn -0.300 4.938 -0.744", "O 2.834 4.906 -0.756", "Zn 4.869 4.911 -0.770", "O 8.001 4.908 -0.749", "Mg 2.282 6.724 -0.399", "O 0.292 6.742 -0.381", "Zn 7.418 6.714 -0.395", "O 5.374 6.746 -0.392", "Mg 0.287 1.836 0.396", "O 2.282 1.825 0.392", "Zn 5.493 1.857 0.396", "O 7.541 1.830 0.391", "Zn 2.884 3.628 0.728", "O -0.250 3.664 0.752", "Zn 8.059 3.664 0.778", "O 4.917 3.663 0.743", "Zn 0.336 7.350 1.498", "O 2.378 7.344 1.455", "Mg 5.456 7.348 1.467", "O 7.454 7.335 1.470", "Zn 2.928 0.628 1.792", "O -0.269 0.609 1.806", "Zn 8.089 0.583 1.806", "O 4.903 0.628 1.792", "Zn 0.358 4.282 2.500", "O 2.336 4.279 2.497", "Mg 5.490 4.287 2.488", "O 7.457 4.277 2.521", "Zn 2.942 6.117 2.862", "O -0.268 6.111 2.867", "Zn 8.090 6.112 2.857", "O 4.915 6.113 2.868"]}, "run_times": ["r²SCAN+rVV10 relaxation of the unit cell, with starts or steps proposed by the learned potential PET-MAD, and its Berry phases (4 atoms): 22 s on 8 vCPUs (AMD EPYC).", "r²SCAN+rVV10 relaxations and elastic bands of a clean wall in the DFT code, with starts or steps proposed by the learned potential PET-MAD (108 atoms): 1,025 s on 8 vCPUs (AMD EPYC).", "r²SCAN+rVV10 single points, with a search for lower electronic states (108 atoms): 145 s on 8 vCPUs (AMD EPYC).", "r²SCAN+rVV10 relaxations of the alloy's two single domains, in the DFT code, with starts or steps proposed by the learned potential PET-MAD (216 atoms): 518 s on 16 vCPUs (Intel Xeon Platinum 8488C).", "r²SCAN+rVV10 relaxations of the alloy with the wall at one place, in the DFT code, with starts or steps proposed by the learned potential PET-MAD, 5 runs (216 atoms): 191 to 321 s each on 16 vCPUs (AMD EPYC, Intel Xeon).", "r²SCAN+rVV10 elastic bands of one step of the wall, in the DFT code, with starts or steps proposed by the learned potential PET-MAD, 3 runs (216 atoms): 1,353 to 2,648 s each on 16 vCPUs (Intel Xeon).", "r²SCAN+rVV10 single points, with a search for lower electronic states (216 atoms): 1,570 s on 16 vCPUs (Intel Xeon).", "r²SCAN relaxation of the unit cell, with starts or steps proposed by the learned potential PET-MAD, and its Berry phases (4 atoms): 23 s on 8 vCPUs (AMD EPYC).", "r²SCAN single points, with a search for lower electronic states (216 atoms): 646 s on 16 vCPUs (Intel Xeon).", "PBEsol relaxation of the unit cell, with starts or steps proposed by the learned potential PET-MAD, and its Berry phases (4 atoms): 19 s on 8 vCPUs (AMD EPYC).", "PBEsol single points, with a search for lower electronic states (216 atoms): 2,126 s on 16 vCPUs (Intel Xeon).", "LDA relaxation of the unit cell, with starts or steps proposed by the learned potential PET-MAD, and its Berry phases (4 atoms): 22 s on 8 vCPUs (AMD EPYC).", "LDA single points, with a search for lower electronic states (216 atoms): 621 s on 16 vCPUs (Intel Xeon).", "HSE06 relaxation of the unit cell, with starts or steps proposed by the learned potential PET-MAD (4 atoms): 25 s on 8 vCPUs (AMD EPYC).", "HSE06 single points, with a search for lower electronic states (216 atoms): 233 s on one H100."]}